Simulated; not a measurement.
{"formula": "ZnMoO4", "space_group": "C2/c", "property": "one free layer's structure and bands, and the energy to peel it off the crystal", "method": {"name": "r²SCAN+rVV10, with HSE06 for the gap that is marked so", "program": "dft", "known_error": "In our tests its exfoliation energies lay within the wide scatter of measurements for three crystals and 35% under the one measurement for a fourth, the gaps of 11 monolayers were on average a fifth narrower than tunnelling spectra give on a substrate (which itself narrows them), and the ionisation energies of three dichalcogenides were within 0.15 eV of the usual values on a substrate, so that with the narrow gaps their affinities came out 0.4 to 0.6 eV too large, while wide-gap BN's ionisation energy was 1.5 eV too small. Those tests were all without HSE06."}, "notes": ["Here k is in the reciprocal vectors of the layer's cell.", "The layer's values leave out spin–orbit coupling.", "The shortest contact between the crystal's layers is O–O.", "The layer was relaxed with about 14 Å of vacuum between its images, keeping its symmetry, and wasn't tested for distortions or unstable vibrations. Its cell is converged to about 0.3% by its stress, with any steps made between relaxations in fixed cells.", "The space group and the ground state are the bulk crystal's, as are the sizes of the errors in the later notes, though their warnings about the method hold for the layer too.", "The remaining notes are on the crystal's structure and ground state.", "The gap in r²SCAN+rVV10 is typically 20 to 30% too narrow, by our tests."], "caution": "Some of these results are doubtful; see the notes after them.", "structure": {"free_layer": {"layer_group_in_its_standard_setting": "p112/a", "cell": {"a": 4.74, "b": 4.804, "gamma": 96.76}, "columns": ["element", "x", "y", "height_Å"], "atoms": [["Zn", 0.75, 0.0, -1.332], ["Zn", 0.25, 0.0, 1.332], ["Mo", 0.25, 0.5, -1.18], ["Mo", 0.75, 0.5, 1.18], ["O", 0.0442, 0.2636, -2.219], ["O", 0.4558, 0.7364, -2.219], ["O", 0.5212, 0.2738, -0.558], ["O", 0.9788, 0.7262, -0.558], ["O", 0.0212, 0.2738, 0.558], ["O", 0.4788, 0.7262, 0.558], ["O", 0.5442, 0.2636, 2.219], ["O", 0.9558, 0.7364, 2.219]], "relaxed_in": "r²SCAN+rVV10"}, "bulk_crystal": {"cell": {"a": 6.372, "b": 12.316, "c": 4.742, "beta": 131.13}, "sites": [["Zn", "4e", 0, 0.1084, 0.25], ["Mo", "4e", 0, 0.5959, 0.25], ["O", "8f", 0.2309, 0.4558, 0.2437], ["O", "8f", 0.2248, 0.3205, 0.7548]], "relaxed_in": "r²SCAN+rVV10", "starting_structure": "a calculated one from the Alexandria database"}}, "values": {"exfoliation_energy_meV_per_Å2": 26.3, "exfoliation_energy_meV_per_atom": 50, "exfoliation_energy_from_a_better_stacking_meV_per_Å2": 27.7, "layer_band_gap_eV": 3.35, "layer_gap_is_direct": false, "layer_least_direct_gap_eV": 3.57, "layer_valence_top_at": "a point near k = (0.38, 0.2)", "layer_conduction_bottom_at": "a point near k = (0.21, −0.29)", "layer_band_gap_hse06_eV": 4.51, "layer_ionisation_energy_eV": 7.97, "layer_electron_affinity_eV": 4.62, "layer_magnetic_order": "none", "layer_thickness_between_outermost_nuclei_Å": 4.44, "layer_strain_when_freed_percent": {"least": -0.6, "greatest": 0.0}, "layer_spacing_in_the_crystal_Å": 6.16, "shortest_contact_between_layers_Å": 2.75}, "ground_state": {"method": "r²SCAN+rVV10", "program": "dft", "energy_above_hull_meV_per_atom": 49, "magnetic_order": "none"}, "notes_on_the_results": {"notes": ["By an estimate from runs of rigid layers, the crystal would gain 1.5 meV/Å² by sliding its layers to another stacking.", "Where the edges lie is less sure than the gap, since other valleys may come close.", "In HSE06, by the DFT code, at the same positions and without spin–orbit coupling, the layer's gap is 4.51 eV, indirect by 0.15 eV. The crystal's gap in HSE06 is 4.08 eV.", "The remaining notes are on the crystal's structure and ground state.", "The crystal lies 49 meV per atom above another structure of this formula, one from the Materials Project in space group P2/c.", "Another structure of this formula, a measured one (COD 1528282) in space group P-1, lies 12 meV per atom below the crystal."]}, "run_times": {"this_property": ["r²SCAN+rVV10 single point, 6 runs (12 atoms): from 10 s (5×5×5 k-mesh) to 17 s (25 k-points, cell with vacuum) on 4 vCPUs (AMD EPYC), summing to 76 s.", "r²SCAN+rVV10 single point, 5 runs (12 atoms, 5×5×5 k-mesh): 7 to 11 s each on 16 vCPUs (AMD EPYC), summing to 45 s.", "r²SCAN+rVV10 relaxation in a fixed cell, 5 runs (12 atoms, 25 k-points, cell with vacuum): from 8 s to 12 s (both of those: 6 steps) on 16 vCPUs (AMD EPYC), summing to 49 s.", "r²SCAN+rVV10 single point with band energies, 2 runs (12 atoms, 25 k-points, cell with vacuum): 11 s (bands at 70 k-points) and 15 s (bands at 55 k-points) on 16 vCPUs (AMD EPYC).", "r²SCAN+rVV10 single point with band energies (12 atoms, 25 k-points, bands at 17 k-points, cell with vacuum): 14 s on 4 vCPUs (AMD EPYC).", "HSE06 single point with band energies, 2 runs (12 atoms): 20 s (75 k-points, bands at 1 k-point) and 21 s (15 k-points, bands at 6 k-points, cell with vacuum) on 16 vCPUs (AMD EPYC).", "Together these used 49 vCPU-minutes."]}}